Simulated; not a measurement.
{"formula": "La5AuIn4", "space_group": "P4/mmm", "property": "magnetic ground state among collinear orders", "method": {"name": "r²SCAN", "program": "dft", "known_error": "On metals with no moment on V to Ni or in an f shell in our tests, it told rightly whether a magnet has a net moment or is an antiferromagnet in 4 of 7, gave moments to 7 of 18 that have no magnetic order, and made weak magnets' moments several times too large. Its competing phases and elements may have used any of our builds. Put on one zero, their energies agreed within 0.13 meV per atom in nine of ten, but about one magnetic run in fifty ended in another state."}, "notes": ["The moments are spins alone, and a site's is that within a sphere whose radius is about 0.4 of its atom's shortest bond.", "A label such as La1 counts that element's sites, in the structure's order.", "The values with spin–orbit coupling rest on a further run, with no atom moved and the spins started along c. All the others leave it out.", "The polarisation is averaged over about 0.1 eV."], "caution": "Some of these results are doubtful; see the notes after them.", "structure": {"cell": {"a": 3.749, "c": 21.404}, "sites": [["La", "1a", 0, 0, 0], ["La", "2g", 0, 0, 0.2059], ["La", "2g", 0, 0, 0.4116], ["Au", "1d", 0.5, 0.5, 0.5], ["In", "2h", 0.5, 0.5, 0.1029], ["In", "2h", 0.5, 0.5, 0.309]], "relaxed_in": "r²SCAN", "starting_structure": "a calculated one from the Alexandria database"}, "values": {"magnetic_order": "ferrimagnetic", "kind_of_order_is_decided_in_this_method": false, "net_moment_μB_per_formula_unit": 0.4, "magnetisation_T": 0.015, "site_moments_μB": {"La1": 0.13, "La2": -0.08, "La3": 0.1}, "spin_polarisation_at_fermi_level_percent": 9, "with_spin_orbit": {"net_spin_moment_μB_per_formula_unit": 0.27}, "without_it_on_the_same_k_points": {"net_spin_moment_μB_per_formula_unit": 0.3}, "list_of_orders": [{"order": "weak moments", "energy_meV_per_magnetic_atom": 0}, {"order": "no moments", "energy_meV_per_magnetic_atom": 1.6}]}, "ground_state": {"method": "r²SCAN", "program": "dft", "energy_above_hull_meV_per_atom": 34}, "notes_on_the_results": {"notes": ["By their coarse meshes of k-points, the list's energies can be several meV off.", "The magnetic order is undecided, since the lowest states are too close to rank with confidence. One of them has no moments, and the values are for another. Spins are parallel out to 3.79 Å, and opposed in all of the La2–La3 pairs at 4.40 Å and in all of the La1–La2 pairs at 4.41 Å. DFT often gives a metal weak moments that the real one lacks, so this one's may not be real.", "No state is clearly lower than this one, of those found from seven collinear starts. The list's distances and energies, per La, are from rougher runs with fewer k-points, on the structure relaxed from parallel spins. With the full k-points, and relaxed only where that promised a gain, the best other state whose large spins aren't parallel, which has no moments, lies 1.6 meV per La higher. One rougher run, whose opposed spins are slight within the atomic spheres, ended 0.3 meV per La above parallel spins, and isn't counted among the other states."]}}